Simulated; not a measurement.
{"formula": "LaMnO4", "space_group": "I4_1/amd", "property": "electric field gradients and quadrupole couplings", "method": {"name": "r²SCAN+U (U = 1.7 eV on Mn)", "program": "dft", "known_error": "In our tests on 74 crystals, none a known magnet or with a U, 83 quadrupole couplings lay typically 10% from the measured ones, but small ones can be far off, and in four salts with nearly degenerate d orbitals Fe's Mössbauer splittings were mostly 1.6 to 3 times too large."}, "notes": ["The gradients are for atoms at rest. Vzz is the tensor's principal value of largest size. A coupling is the size of eQVzz/h, for the isotope's tabulated quadrupole moment Q (Stone, IAEA, INDC(NDS)-0833, 2021).", "The gradients are those of the magnetic state, whose order, uneven filling of the orbitals or slight distortion can give a site a gradient or an asymmetry that the structure's symmetry forbids. Where it makes a site's atoms differ, the largest is given. An NQR line leaves out the hyperfine field of that order, which would split it.", "The remaining notes are on the crystal's structure and ground state.", "In our tests on oxides, the gap in r²SCAN with a U missed measured ones by 0.5 eV on average, and was about as often too wide as too narrow.", "r²SCAN+U can choose the wrong magnetic order, or give one to a crystal that really has none."], "caution": "The crystal's structure or ground state is in some doubt; see the notes after the results.", "values": {"sites": {"La": {"Vzz_1e21_V_per_m2": -4.15, "asymmetry": 0.0, "isotope": "139La", "quadrupole_coupling_size_MHz": 20.7, "highest_NQR_line_MHz": 4.43}, "Mn": {"Vzz_1e21_V_per_m2": -4.51, "asymmetry": 0.0, "Vzz_axis": "along c", "isotope": "55Mn", "quadrupole_coupling_size_MHz": 36.0, "highest_NQR_line_MHz": 10.8}, "O": {"Vzz_1e21_V_per_m2": 7.85, "asymmetry": 0.09, "isotope": "17O", "quadrupole_coupling_size_MHz": 4.86, "highest_NQR_line_MHz": 1.46}}}, "structure": {"origin_choice": 2, "cell": {"a": 7.43, "c": 6.487}, "sites": [["La", "4a", 0, 0.75, 0.125], ["Mn", "4b", 0, 0.25, 0.375], ["O", "16h", 0, 0.0747, 0.2089]], "relaxed_in": "r²SCAN+U (U = 1.7 eV on Mn)", "starting_structure": "a guess, made by putting other elements into another crystal's structure, and relaxing or resizing it with learned potentials"}, "ground_state": {"method": "r²SCAN+U", "program": "dft", "energy_above_hull_meV_per_atom": 77, "magnetic_order": "antiferromagnetic"}, "notes_on_the_results": {"notes": ["By Löwdin's projections, Mn's d orbitals hold 5.07 electrons, and dxy + dx²−y² − (dxz + dyz)/2 − dz² is −0.02, with z along the axis of Vzz. These counts move charge from anions to cations, so they compare only between sites with like neighbours, and to about 0.03 electron. A positive imbalance makes Vzz more positive, but uneven p orbitals, which aren't counted, often outweigh it.", "The remaining notes are on the crystal's structure and ground state.", "Another structure of this formula, one built by analogy with a form of LaCrO₄, in space group P2_1/c, lies 16 meV per atom below the crystal.", "The electrons with a U may settle in several states, and this is the lowest that a search found in this cell."]}, "run_times": {"this_property": ["r²SCAN+U single point with electric field gradients (12 atoms, 6×6×6 k-mesh, spin-polarised): 44 s on 4 vCPUs (AMD EPYC).", "r²SCAN+U single point (12 atoms, 6×6×6 k-mesh, spin-polarised): 45 s on 4 vCPUs (AMD EPYC).", "Together these used 5.9 vCPU-minutes."]}}